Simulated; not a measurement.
{"material": "amorphous Bi₅₀Pb₃₆Zr₁₄ oxide", "nominal_atomic_percent": {"Bi": 20.92, "O": 58.16, "Pb": 15.06, "Zr": 5.86}, "how_its_cells_were_made": "The learned potential PET-MAD-S 1.6 cooled 6 melts of about 100 atoms (starting temperature 4200 to 4500 K) at 91 to 98 K/ps, with its pressure corrected to DFT's, to 45% of their starting temperature, and then to 300 K in a few ps. VASP, in r²SCAN+rVV10 without spin, then relaxed each glass's atoms and volume at 0 K. Springs kept the hot anions from pairing. So fast a quench leaves more disorder than a real glass has, and the composition may really crystallise or unmix.", "cells": 6, "density": {"method": "The volume that VASP's r²SCAN+rVV10 gave after the learned potential's quench.", "known_error": "It was 4% from the measured density (root mean square) in 45 oxide glasses and dense films.", "caution": "Some of these results are doubtful; see the notes after them.", "g_per_cm3": 7.72, "notes_on_the_results": {"caution": ["In cell 1, 9.5% of the volume lies over 2.2 Å from any atom, where another cell of this glass has 3%. Such holes can put the density, the conductivity and the dielectric constants far under a dense film's."]}}, "thermal_conductivity": {"method": "Calculated by the harmonic theory of Allen and Feldman, in r²SCAN+rVV10 without spin, by our plane-wave PAW DFT code. That relaxed each cell's atoms again at its volume, to 0.003 eV/Å, and found its force constants by perturbation theory, at 500 eV and Γ. They were interpolated to 4×4×4 wavevectors, with the long-ranged forces of the Born charges. A mode's diffusivity sums its couplings to the others by the heat flux, and we gave that sum's delta function a Gaussian's standard deviation of 0.68 to 0.76 meV, which is four spacings of the lower half of the modes. The modes have Bose–Einstein statistics, and the structure is frozen at every temperature. Anharmonicity, the long free paths of sound waves, any electrons' heat and a film's interfaces are left out.", "known_error": "It usually reads low, and it failed its check on films. For about 55 bulk oxide glasses at room temperature, it gave a median 0.8 of the measured value, and 0.65 to 1.1 for eight in ten. About a quarter of those were measured as diffusivities, which we multiplied by our own heat capacities. For 19 oxide and nitride films the median was 0.8 too, but that range was 0.5 to 1.6, and it predicted the changes between one laboratory's films no better than assuming none. In–Zn and In–Ga–Zn oxides read 0.45 to 0.75, and no oxide of Hf or Zr could be checked. Other temperatures are nearly unchecked, and the cold values can be much lower still, as Si₃N₄'s was at 100 K.", "numerical_tests": "In tests on three to fourteen oxide cells each, other k-points, a higher cutoff or HSE06 moved the value at 300 K by under 2%. Twice the atoms moved Al₂O₃'s by 2%, and SiO₂'s by −1 ± 8%. VASP's force constants, with our own sum, agreed within 3% in two cells.", "cautions": ["Some of these results are doubtful; see the notes after them."], "at_300_k_w_per_m_k": 0.405, "its_standard_error_over_the_cells": 0.01, "by_cell_at_300_k_w_per_m_k": {"1": 0.389, "2": 0.449, "3": 0.438, "4": 0.379, "5": 0.365, "6": 0.409}, "thermal_diffusivity_at_300_k_mm2_per_s": 0.222, "by_temperature_w_per_m_k": {"100 K": 0.222, "150 K": 0.294, "200 K": 0.346, "250 K": 0.381, "300 K": 0.405, "400 K": 0.433, "500 K": 0.448, "600 K": 0.457}, "notes_on_the_results": {"cautions": ["In cells 1 and 2, some interpolated modes away from Γ are imaginary, and are left out."]}}, "minimum_thermal_conductivity": {"method": "Cahill and Pohl's formula, for comparison, with the speeds of sound from Voigt's averages of VASP's r²SCAN+rVV10 elastic constants. For those a learned potential proposed how the ions follow a strain.", "known_error": "For about 75 oxides and nitrides, the value at 300 K was a median 1.0 times the measured one, and 0.7 to 1.6 for eight in ten. Such cells' Young's moduli average about a fifth under the measured ones, so the speeds are probably a tenth low.", "longitudinal_and_transverse_speeds_km_per_s": [2.43, 1.34], "at_300_k_w_per_m_k": 0.39, "at_high_temperature_w_per_m_k": 0.39}, "thermodynamics": {"method": "Our harmonic sums over the same r²SCAN+rVV10 modes of our DFT code, at constant volume.", "known_error": "They weren't checked against measurements. They leave out anharmonicity, expansion, the glass transition and the configurational entropy.", "heat_capacity_j_per_g_k": {"100 K": 0.133, "150 K": 0.174, "200 K": 0.203, "250 K": 0.222, "300 K": 0.236, "400 K": 0.252, "500 K": 0.261, "600 K": 0.266}, "vibrational_entropy_at_300_k_j_per_k_and_mole_of_atoms": 30.1, "zero_point_energy_mev_per_atom": 48.2}, "vibrations": {"method": "Our sums over the same harmonic r²SCAN+rVV10 modes and Allen–Feldman diffusivities of our DFT code, with the cells pooled. A participation ratio is 1 where all atoms share a mode's energy equally.", "known_error": "They weren't checked against measurements. In four cells of various glasses, VASP's wavenumbers agreed within about 5 cm⁻¹ (root mean square). So small a cell describes the lowest band poorly, and overstates a localised mode's participation ratio.", "columns": ["per cent of the modes", "their mean diffusivity in mm²/s", "per cent of the conductivity at 300 K", "their mean participation ratio at Γ", "per cent of the infrared intensity at Γ, by the Born charges of every cell"], "by_wavenumber_per_cm": {"0 to 50": [10.0, 0.307, 16.2, 0.24, 0.7], "50 to 100": [16.8, 0.193, 17.1, 0.26, 2.1], "100 to 150": [11.8, 0.142, 8.6, 0.3, 4.6], "150 to 200": [8.2, 0.181, 7.5, 0.31, 7.6], "200 to 250": [7.7, 0.234, 8.7, 0.29, 10.2], "250 to 300": [6.7, 0.246, 7.6, 0.27, 13.7], "300 to 350": [6.3, 0.263, 7.2, 0.23, 11.9], "350 to 400": [6.9, 0.268, 7.6, 0.23, 12.0], "400 to 450": [6.5, 0.245, 6.1, 0.23, 9.9], "450 to 500": [5.7, 0.253, 5.1, 0.22, 11.6], "500 to 550": [5.1, 0.276, 4.5, 0.23, 6.7], "550 to 600": [3.9, 0.23, 2.7, 0.18, 4.1], "600 to 650": [2.5, 0.159, 1.1, 0.12, 3.2], "650 to 700": [1.1, 0.049, 0.1, 0.06, 0.9], "700 to 750": [0.7, 0.02, 0.0, 0.04, 0.7]}}, "dielectric_response": {"method": "Perturbation theory in r²SCAN+rVV10 by our DFT code, on a shifted 2×2×2 mesh, with the ions' part from the harmonic modes at Γ. One soft mode can dominate that part in a cell, so these are medians over every cell.", "known_error": "These weren't themselves checked against measurements. In 356 oxide cells both constants were a median 2% above those of a method in VASP, whose static constant erred by about 25% against measured oxides. That one was 1.6 to 1.8 times too high for five of nine films with much La or Zr, and only 0.4 to 0.6 of the four highest measured constants, those of Nb₂O₅, SrTa₂O₆, LaLuO₃ and a bismuth borate.", "electronic_dielectric_constant": 4.9, "static_dielectric_constant": 25.7, "mean_born_charges_e": {"Bi": 3.72, "O": -2.56, "Pb": 2.77, "Zr": 5.0}}, "run_times": ["r²SCAN+rVV10 relaxation, perturbation theory with a field and Allen–Feldman sums in our DFT code, 6 runs (98 to 103 atoms): 947 to 2,376 s each on 16 vCPUs (AMD EPYC)."]}